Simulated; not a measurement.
{"formula": "Sc2ZrSi2", "space_group": "P4/mbm", "property": "optical response and colour of a metal", "method": {"name": "r²SCAN", "program": "dft", "known_error": "In our tests on 21 metals, its reflectance near 633 nm missed the measured one by 4 percentage points in the median, but by 19 to 28 in copper, TiN and AuAl₂, and in an earlier test by 38 in VN."}, "notes": ["The spectrum is that of independent particles, without local fields or spin–orbit coupling. The free electrons' damping isn't calculated, but taken as 0.1 eV. The transitions between bands are smeared by 0.1 eV, and their lifetimes, which would smooth peaks and dips, are left out.", "A reflectance is a flat surface's at normal incidence, and the colour is that of its mirror reflection in daylight. They and ε are means over polarisations. The film is free-standing and has that mean ε, and the sunlight is AM1.5G. The sphere is far smaller than the wavelength, and a value for a range is a mean over photon energy.", "These are the figures of the magnetic order that is given, and can change much with that order. The plasma energy and colour can be far off if the moments are false.", "The lowest plasmon is taken as the first energy at which ε₁ rises through zero with an ε₂ under 2, or under 5 if that zero is sharp. The strongest peak of energy loss can lie far higher. Over 8 eV ε₁ often grazes zero, so the plasmon can be many eV wide, and another zero could have counted. Its energy hasn't been tested against measurement."], "caution": "The crystal's structure or ground state is in some doubt; see the notes after the results.", "structure": {"cell": {"a": 7.116, "c": 3.782}, "sites": [["Sc", "4g", 0.1745, 0.6745, 0], ["Zr", "2b", 0, 0, 0.5], ["Si", "4h", 0.377, 0.877, 0.5]], "relaxed_in": "r²SCAN", "starting_structure": "a calculated one from the Alexandria database"}, "values": {"unscreened_plasma_energy_of_free_electrons_eV": 2.83, "least_unscreened_plasma_energy_over_polarisations_eV": 2.73, "polarisation_of_plasmon_and_onset": "none, as they are those of the mean ε", "lowest_plasmon_eV": 16.21, "interband_onset_eV": null, "reflectance_percent": {"450 nm": 42, "550 nm": 44, "633 nm": 44, "650 nm": 44}, "permittivity_at_633_nm": {"ε1": 3.2, "ε2": 14}, "interband_ε2": {"0.5 eV": 63, "0.75 eV": 57, "1 eV": 31, "1.25 eV": 15, "1.5 eV": 14, "2 eV": 13, "3 eV": 11, "5 eV": 9.1}, "colour_CIELAB": {"L*": 72, "a*": -1, "b*": 1, "C*": 1}, "sunlight_absorbed_by_an_opaque_piece_percent": 48, "daylight_through_a_10_nm_film_percent": 32, "width_of_hyperbolic_range_eV": 0.0, "absorption_of_a_small_sphere_in_water_um2_per_um3": {"400 to 700 nm": 16, "700 to 1350 nm": 8.2}, "mean_interband_ε2_from_800_to_2500_nm": 34}, "ground_state": {"method": "r²SCAN", "program": "dft", "energy_above_hull_meV_per_atom": 110, "magnetic_order": "antiferromagnetic"}, "notes_on_the_results": {"notes": ["The free electrons' plasma energy is 2.83 eV (2.7 across c and 3.0 along c). The mean ε₁ first rises through zero at 1.50 eV, but with an ε₂ of 14 that is too damped to count as a plasmon. The lowest zero that is sharp, or has little loss, is the plasmon at 16.21 eV.", "The mean ε₂ of the transitions between bands is already over 1 at 0.3 eV, the lowest energy that is looked at, so no onset is given. A clear window, in which it stays under 1 just above the plasmon, is looked for only where the plasmon lies under 5 eV.", "At 633 nm, depending on the polarisation, it reflects 45% across c and 41% along c, a contrast of 4 points.", "The absorption of a small sphere of it in water has no strong, clear peak between 0.5 and 5 eV, but rises to 49 μm² per μm³ by 5 eV. The sphere's plasmon needs ε₁ near −3.5 and a small ε₂.", "From 4.77 eV to 5.55 eV, ε₁ is negative for one polarisation and positive for another, and that is the widest of several such stretches. But to count as hyperbolic it has to be larger in size than ε₂ in both, and no such range is 0.05 eV wide. Within that stretch it comes nearest at 4.92 eV, where ε is 1.2 + 9.6i across c and −0.84 + 9.2i along c.", "The remaining notes are on the crystal's structure and ground state.", "DFT often gives a metal weak moments that the real one lacks, so this one's may not be real."]}, "run_times": {"this_property": ["r²SCAN single point with independent-particle optics (10 atoms, 448 k-points, 112-point k-mesh for the optics, 130 bands, k·p interpolation between the k-points, spin-polarised): 40 s on 16 vCPUs (Intel Xeon)."]}}